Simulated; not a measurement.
{"formula": "C11H10F2O2", "space_group": "P-1", "property": "band gap", "method": {"name": "HSE06, without phonons or spin–orbit coupling, but for the values that name the coupling", "program": "dft", "known_error": ""}, "notes": ["Coordinates of k are in the reciprocal axes of the conventional cell."], "values": {"band_gap_eV": 3.29, "gap_type": "indirect", "valence_top_at": "zone-boundary point k = (0.5, 0.5, 0.5)", "conduction_bottom_at": "zone-boundary point k = (0, 0.5, −0.5)", "least_direct_gap_eV": 3.36, "least_direct_gap_at": "zone-boundary point k = (0.5, 0, 0.5)", "band_gap_with_spin_orbit_eV": 3.3}, "structure": {"cell": {"a": 4.716, "b": 7.275, "c": 13.895, "alpha": 90.05, "beta": 79.92, "gamma": 80.69}, "sites": [["C", "2i", 0.0505, 0.2364, 0.0847], ["C", "2i", -0.0219, 0.1592, 0.6493], ["C", "2i", 0.1506, 0.2857, 0.1643], ["C", "2i", 0.1411, 0.2642, 0.5676], ["C", "2i", 0.1877, 0.6451, 0.95], ["C", "2i", 0.1883, 0.0414, 0.7023], ["C", "2i", 0.2757, 0.1091, 0.7847], ["C", "2i", 0.3176, 0.8626, 0.6686], ["C", "2i", 0.3778, 0.1744, 0.2066], ["C", "2i", 0.4698, 0.2426, 0.288], ["C", "2i", 0.5152, 0.9956, 0.1707], ["H", "2i", -0.0128, 0.3541, 0.5313], ["H", "2i", 0.0516, 0.4188, 0.2005], ["H", "2i", 0.1551, 0.9271, 0.3816], ["H", "2i", 0.1698, 0.742, 0.2984], ["H", "2i", 0.1358, 0.106, 0.0443], ["H", "2i", 0.1784, 0.2474, 0.814], ["H", "2i", 0.2782, 0.3502, 0.5967], ["H", "2i", 0.2818, 0.1664, 0.513], ["H", "2i", 0.45, 0.9372, 0.108], ["H", "2i", 0.4321, 0.6284, 0.0482], ["O", "2i", 0.265, 0.7159, 0.0271], ["O", "2i", 0.3093, 0.4925, 0.9114], ["F", "2i", 0.2361, 0.7861, 0.5918], ["F", "2i", 0.3551, 0.4134, 0.3257]], "relaxed_in": "r²SCAN+rVV10", "starting_structure": "a measured one from the Crystallography Open Database"}, "ground_state": {"method": "r²SCAN+rVV10", "program": "dft", "energy_above_hull_meV_per_atom": 220, "band_gap_eV": 2.6, "magnetic_order": "none"}, "notes_on_the_results": {"notes": ["The gap with spin–orbit coupling is HSE06's, plus the 0.01 eV that the coupling adds to the gap in r²SCAN on this structure.", "The remaining notes are on the crystal's structure and ground state.", "Its volume ends 10% smaller and its cell's c ends 8% shorter than in the measured structure from which it began. The calculation leaves out thermal and zero-point expansion."]}, "run_times": {"this_property": ["HSE06 single point with band energies (50 atoms, 24 k-points, bands at 7 k-points): 64 s on 32 vCPUs (Intel Xeon).", "r²SCAN single point, 2 runs (50 atoms): 14 s (24 k-points) and 31 s (96 k-points) on 16 vCPUs (Intel Xeon).", "r²SCAN single point with band energies, 3 runs (50 atoms, 24 k-points): from 12 s (bands at 45 k-points) to 82 s (bands at 126 k-points) on 16 vCPUs (Intel Xeon), summing to 2.1 min.", "r²SCAN+SOC single point with band energies (50 atoms, 24 k-points, with a search for the band edges over many further k-points): 52 s on 16 vCPUs (Intel Xeon).", "Together these used 93 vCPU-minutes.", "Of these, the runs added for a study of the band edges with spin–orbit coupling (methods run: r²SCAN, r²SCAN+SOC) used 59 vCPU-minutes.", "A calculation may also rest on runs that weren't added for it."]}}